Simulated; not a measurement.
{"formula": "ThCoGa", "space_group": "P-62m", "property": "electric field gradients and quadrupole couplings", "method": {"name": "r²SCAN", "program": "dft", "known_error": "In our tests on 74 crystals, 83 quadrupole couplings of various elements lay typically 10% from the measured ones, and within 25% four times in five, though small ones can be far off."}, "notes": ["The gradients are for atoms at rest. Vzz is the tensor's principal value of largest size. A coupling is the size of eQVzz/h, for the isotope's tabulated quadrupole moment Q (Stone, IAEA, INDC(NDS)-0833, 2021). A site's number counts its element's sites in the structure's order.", "Spin–orbit coupling is left out, which can move the gradients at and beside Th. In our tests it moved some heavy elements' by next to nothing, and Bi's in Bi₂Se₃ by over half.", "We haven't compared a gradient at Th with measurement, so the known error doesn't cover it.", "The remaining notes are on the crystal's structure and ground state.", "r²SCAN puts the magnetic metals Cr, Fe and Co too low in energy beside many of their compounds, so one that has been made can seem unstable, most of all where that element is among its competing phases."], "caution": "Some of these results are doubtful; see the notes after them.", "structure": {"cell": {"a": 6.957, "c": 3.979}, "sites": [["Th", "3f", 0.4199, 0, 0], ["Co", "1a", 0, 0, 0], ["Co", "2d", "1/3", "2/3", 0.5], ["Ga", "3g", 0.7715, 0, 0.5]], "relaxed_in": "r²SCAN", "starting_structure": "a calculated one from the Open Quantum Materials Database"}, "values": {"sites": {"Th": {"Vzz_1e21_V_per_m2": 35.8, "asymmetry": 0.18, "isotope": "229Th", "quadrupole_coupling_size_MHz": 2691, "highest_NQR_line_MHz": 802}, "Co1": {"Vzz_1e21_V_per_m2": -0.91, "asymmetry": 0.0, "isotope": "59Co", "quadrupole_coupling_size_MHz": 9.26, "highest_NQR_line_MHz": 1.98}, "Co2": {"Vzz_1e21_V_per_m2": 5.76, "asymmetry": 0.0, "isotope": "59Co", "quadrupole_coupling_size_MHz": 58.5, "highest_NQR_line_MHz": 12.5}, "Ga": {"Vzz_1e21_V_per_m2": -5.68, "asymmetry": 0.25, "Vzz_axis": "along c", "isotope": "69Ga", "quadrupole_coupling_size_MHz": 23.5, "highest_NQR_line_MHz": 11.9}}}, "ground_state": {"method": "r²SCAN", "program": "dft", "energy_above_hull_meV_per_atom": 25, "magnetic_order": "none"}, "notes_on_the_results": {"notes": ["By Löwdin's projections, Ga's p orbital along the axis of Vzz holds 0.85 electrons, and the two across it 0.74 each on average. These counts move charge from anions to cations, so they compare only between sites with like neighbours, and to about 0.03 electron. In our tests an imbalance of under 0.2 electron followed the gradient poorly.", "At Th, Co1 and Co2, a coarser mesh of k-points may change the gradient by up to a quarter, or by 0.04 × 10²¹ V/m² where it is small.", "The remaining notes are on the crystal's structure and ground state.", "The crystal lies 25 meV per atom above another structure of this formula, one built by analogy with a form of CeCoGa, in space group C2/m."]}, "run_times": {"this_property": ["r²SCAN single point with electric field gradients (9 atoms, 3,024 k-points): 32 s on 16 vCPUs (AMD EPYC).", "r²SCAN single point with electric field gradients (9 atoms, 1,296 k-points): 52 s on 4 vCPUs (AMD EPYC).", "r²SCAN single point (9 atoms, 637 k-points): 42 s on 4 vCPUs (AMD EPYC).", "Together these used 15 vCPU-minutes."]}}